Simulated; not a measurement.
{"material": "amorphous Sn₇₂Ge₁₉In₉ oxide", "family": "amorphous oxide semiconductors", "design": {"base": "Sn", "second": "Ge", "second_percent": 19, "third": "In", "third_percent": 9, "fourth": null, "fourth_percent": 0}, "nominal_atomic_percent": {"Ge": 6.43, "In": 3.05, "O": 66.16, "Sn": 24.37}, "method": "One cell of this glass, which learned potentials quenched from the melt and DFT then relaxed. One cell's values scatter about the glass's. Springs kept the hot anions from pairing. So fast a quench leaves more disorder than a real glass has, and the composition may really crystallise or unmix. VASP then calculated the cells in r²SCAN+rVV10 at one k-point, without spin. A cell counts as relaxed if no force is over 0.15 eV/Å. A learned potential proposes how the ions follow a strain or a field, and directions in which it slides are pinned. That can leave one cell's modulus a fifth too high. The moduli are Voigt's averages, an upper bound. Neighbours are counted within 1.32 times the cation's usual distance to its three nearest anions, and their means are over the cations. The mean bond length averages each kind of bond's median. The formation energy is from the elements' crystals and molecules, whose runs had their own cutoff and k-meshes, with no correction. The electrons' responses are plain r²SCAN's. ε∞ is from our DFT code, by perturbation theory on a 3×3×3 mesh, with the cells as VASP had relaxed them. The ions' part of κ is VASP's, with Born charges from a finite field at one k-point. The spectrum is VASP's, of independent electrons on a 3×3×3 mesh, with the empty bands raised by HSE06's shift. Tauc's line is fitted where α is 30,000 to 200,000 per cm, and no gap is given where it ends well below the cells' lowest transitions. The index is at 633 nm, from our DFT code's ε∞, with that spectrum's dispersion.", "check_against_measurements": {"summary": "Against measurements on dense films and bulk glasses of oxides and oxynitrides, this method's mean error, and its root-mean-square error in a change, were: density 1% low and 5% (45 cases); Young's modulus 18% low and 21% (29 cases); index 1% high and 3% (34 cases); dielectric constant κ 3% low and 37% (76 cases); Tauc gap 13% low and 23% (31 cases, and 1 with no value). Over amorphous materials of all sorts, they were 1% high and 2% for 50 bond lengths, and 1% high and 13% for 53 coordination numbers. No formation energy or thermal conductivity was compared. Those cases had ε∞ from VASP's finite field at one k-point, so the index and κ with our DFT code's ε∞ haven't been compared with measurements.", "properties": {"density": {"bar": "met", "least_change_taken_as_resolved": "12%"}, "Young's modulus": {"bar": "missed, with an error in a change of 21% (23% among films), against a bar of 11% and 64% for predicting no change", "least_change_taken_as_resolved": "26%"}, "refractive index": {"bar": "missed, with an error in a change of 4.1% among films, against a bar of 3.5% and 19% for predicting no change", "least_change_taken_as_resolved": "7%"}, "dielectric constant κ": {"bar": "missed, with an error in a change of 37% (45% among films), against a bar of 15% and 90% for predicting no change", "least_change_taken_as_resolved": "57%"}, "mean bond length": {"bar": "missed, with an error in a change of 2.7% among films, against a bar of 2% and 22% for predicting no change", "least_change_taken_as_resolved": "4%"}, "mean coordination number": {"bar": "missed, with an error in a change of 13% (15% among films), against a bar of 10% and 69% for predicting no change", "least_change_taken_as_resolved": "17%"}}}, "atoms_in_the_cell": {"Ge": 6, "In": 4, "O": 66, "Sn": 24}, "density_g_per_cm3": 6.155, "youngs_modulus_gpa": 111.058, "mean_coordination": 5.647, "mean_bond_length_angstrom": 2.043, "formation_energy_ev_per_atom": -1.734, "static_dielectric_constant": 13.919, "refractive_index": 2.055, "bulk_modulus_gpa": 102.332, "shear_modulus_gpa": 42.096, "electronic_dielectric_constant": 4.038, "hse06_gap_between_levels_at_gamma_ev": 2.508, "failures": [], "structure_from_the_learned_potential": {"cubic_cell_side_angstrom": 10.917, "positions_angstrom": {"Ge": [[1.403, 4.83, 0.836], [2.517, 8.004, 10.322], [10.295, 0.205, 9.242], [7.504, 7.633, 9.872], [1.08, 2.448, 7.541], [8.795, 1.998, 3.725]], "In": [[10.592, 7.507, 1.189], [9.248, 4.803, 3.736], [10.44, 1.996, 1.039], [6.266, 7.573, 6.721]], "O": [[6.769, 2.867, 7.092], [3.058, 9.684, 9.794], [9.377, 9.244, 1.594], [4.714, 9.163, 7.139], [2.193, 3.613, 1.813], [3.361, 7.39, 3.985], [8.548, 3.001, 0.936], [10.9, 3.445, 8.487], [6.103, 6.514, 9.778], [10.723, 9.415, 9.211], [4.038, 0.812, 6.288], [6.94, 4.878, 0.915], [8.912, 0.711, 2.496], [3.458, 10.141, 1.725], [1.255, 6.163, 2.066], [2.04, 7.284, 8.74], [8.759, 4.44, 5.813], [7.522, 3.215, 3.682], [9.019, 9.769, 4.444], [10.181, 2.948, 3.204], [0.216, 8.317, 3.356], [8.91, 6.965, 10.679], [0.719, 0.952, 10.259], [0.421, 0.045, 4.769], [10.578, 6.476, 7.855], [2.119, 9.731, 7.092], [1.333, 8.755, 0.502], [8.341, 4.838, 9.111], [8.257, 7.123, 5.771], [4.43, 5.372, 2.409], [10.598, 6.114, 4.649], [0.739, 0.468, 1.92], [6.895, 10.733, 6.502], [1.481, 7.486, 5.892], [5.948, 0.258, 3.543], [2.273, 4.309, 10.155], [4.256, 6.586, 6.486], [0.639, 6.161, 10.623], [2.506, 4.771, 4.563], [2.518, 1.713, 8.414], [0.118, 0.842, 7.604], [5.695, 8.429, 4.88], [5.063, 0.877, 8.917], [6.397, 0.75, 0.918], [9.213, 0.609, 10.652], [10.778, 3.961, 0.438], [6.625, 5.709, 4.291], [7.841, 7.657, 8.152], [7.122, 9.243, 10.399], [3.466, 6.78, 0.115], [3.385, 9.949, 4.618], [8.83, 1.583, 5.399], [10.156, 9.02, 6.568], [4.429, 3.933, 8.105], [5.08, 3.963, 10.537], [4.773, 3.69, 5.067], [6.635, 5.443, 7.099], [8.761, 0.297, 8.114], [6.99, 2.484, 9.619], [5.145, 2.697, 2.128], [9.385, 5.904, 2.025], [1.916, 4.42, 7.312], [3.432, 1.444, 0.272], [5.905, 7.544, 1.742], [3.232, 1.672, 3.517], [1.551, 2.338, 5.867]], "Sn": [[1.563, 6.475, 4.0], [2.079, 10.788, 0.45], [0.674, 8.373, 7.735], [4.615, 0.729, 2.142], [5.308, 6.943, 3.501], [7.96, 10.433, 0.828], [5.239, 6.005, 0.628], [0.954, 5.235, 8.843], [2.337, 0.723, 5.042], [10.466, 10.255, 3.042], [9.777, 7.952, 4.895], [3.621, 10.73, 8.068], [3.589, 2.812, 9.725], [3.637, 3.671, 3.187], [6.583, 2.83, 0.72], [8.896, 4.94, 0.306], [3.298, 8.319, 5.852], [3.592, 4.693, 6.364], [5.381, 10.479, 5.254], [6.873, 1.101, 8.048], [9.645, 0.014, 6.191], [8.745, 5.844, 7.306], [6.765, 4.039, 5.414], [6.365, 4.23, 8.725]]}}, "structure_relaxed_by_dft": {"cubic_cell_side_angstrom": 10.9, "positions_angstrom": {"Ge": [[1.418, 4.828, 0.83], [2.505, 7.978, 10.301], [10.278, 0.199, 9.232], [7.493, 7.626, 9.85], [1.067, 2.447, 7.52], [8.772, 1.988, 3.712]], "In": [[10.571, 7.494, 1.181], [9.273, 4.778, 3.735], [10.437, 1.996, 1.035], [6.252, 7.561, 6.706]], "O": [[6.757, 2.866, 7.087], [3.048, 9.664, 9.773], [9.356, 9.21, 1.603], [4.708, 9.158, 7.13], [2.191, 3.599, 1.812], [3.358, 7.394, 3.973], [8.542, 2.99, 0.954], [10.859, 3.45, 8.463], [6.091, 6.492, 9.747], [10.713, 9.387, 9.199], [4.03, 0.821, 6.279], [6.939, 4.875, 0.905], [8.89, 0.698, 2.49], [3.465, 10.106, 1.719], [1.248, 6.149, 2.069], [2.053, 7.263, 8.709], [8.752, 4.424, 5.804], [7.51, 3.218, 3.664], [8.979, 9.75, 4.432], [10.185, 2.921, 3.202], [0.23, 8.305, 3.365], [8.903, 6.954, 10.658], [0.721, 0.952, 10.246], [0.401, 0.056, 4.765], [10.558, 6.47, 7.839], [2.108, 9.729, 7.075], [1.333, 8.737, 0.513], [8.332, 4.828, 9.098], [8.231, 7.11, 5.756], [4.423, 5.368, 2.403], [10.592, 6.099, 4.665], [0.743, 0.456, 1.925], [6.882, 10.732, 6.493], [1.49, 7.466, 5.895], [5.944, 0.263, 3.53], [2.272, 4.292, 10.129], [4.247, 6.58, 6.478], [0.654, 6.17, 10.598], [2.514, 4.782, 4.554], [2.506, 1.709, 8.397], [0.108, 0.842, 7.588], [5.699, 8.431, 4.861], [5.047, 0.891, 8.911], [6.381, 0.747, 0.916], [9.197, 0.589, 10.649], [10.765, 3.967, 0.435], [6.587, 5.705, 4.296], [7.833, 7.655, 8.13], [7.099, 9.235, 10.379], [3.464, 6.761, 0.114], [3.375, 9.935, 4.601], [8.803, 1.583, 5.391], [10.145, 9.001, 6.539], [4.425, 3.925, 8.092], [5.064, 3.96, 10.536], [4.766, 3.665, 5.064], [6.62, 5.437, 7.086], [8.733, 0.277, 8.115], [6.979, 2.489, 9.617], [5.142, 2.696, 2.136], [9.363, 5.898, 2.033], [1.911, 4.413, 7.298], [3.423, 1.437, 0.278], [5.919, 7.539, 1.727], [3.223, 1.664, 3.507], [1.551, 2.35, 5.843]], "Sn": [[1.562, 6.484, 3.995], [2.074, 10.759, 0.453], [0.678, 8.359, 7.716], [4.602, 0.729, 2.129], [5.299, 6.946, 3.484], [7.938, 10.405, 0.842], [5.233, 5.991, 0.623], [0.949, 5.227, 8.826], [2.323, 0.722, 5.032], [10.446, 10.234, 3.043], [9.743, 7.932, 4.874], [3.607, 10.721, 8.057], [3.593, 2.798, 9.706], [3.634, 3.664, 3.188], [6.578, 2.827, 0.736], [8.891, 4.93, 0.305], [3.296, 8.315, 5.842], [3.59, 4.687, 6.355], [5.371, 10.473, 5.245], [6.866, 1.11, 8.05], [9.609, 0.012, 6.191], [8.732, 5.83, 7.294], [6.755, 4.03, 5.405], [6.354, 4.24, 8.724]]}}, "run_times": ["r²SCAN response to a field in our DFT code, 4 runs (100 to 101 atoms): 27 to 46 s each on one H100."]}